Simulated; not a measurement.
{"formula": "HfTi2Ga2", "space_group": "P4/mbm", "property": "relaxed structure and formation energy", "method": {"name": "r²SCAN", "program": "dft", "known_error": "On alloys and other crystals with few anions or none in our tests, it missed measured formation enthalpies by 0.05 eV per atom and volumes by 1.5% on average. Its competing phases and elements may have used any of our builds. Put on one zero, their energies agreed within 0.13 meV per atom in nine of ten, but about one magnetic run in fifty ended in another state."}, "notes": ["A learned potential took the relaxation's first steps, and DFT finished it. No distortion of lower symmetry was looked for, except any that an order of spins or orbitals brings, so the crystal may be unstable against one.", "The values with spin–orbit coupling rest on a further run, with no atom moved and the spins started along c. All the others leave it out.", "The hull is built from a list of measured and predicted phases of these elements, in the same method. Most of those were relaxed by a learned potential and then loosely by DFT, which in a few left the potential's cell as it was.", "In our tests the cohesive energies of 22 transition metals missed by 0.4 eV per atom on average, and a compound carries its elements' errors in proportion.", "The states at the Fermi level are averaged over about 0.1 eV.", "The formation energy is relative to hcp Hf, ω-Ti (lower in r²SCAN than its usual form) and α-Ga.", "Our list of phases has no other structure of this formula, so none was compared.", "r²SCAN can give a metal moments that are too large, or that the real one lacks, and can choose the wrong order."], "values": {"formation_energy_eV_per_atom": -0.481, "energy_above_hull_meV_per_atom": 63, "cohesive_energy_eV_per_atom": 4.76, "band_gap_eV": 0.0, "states_at_fermi_level_per_eV_per_atom": 0.75, "unenhanced_sommerfeld_coefficient_mJ_per_K2_per_mol_of_atoms": 1.76, "density_g_per_cm3": 7.98, "volume_Å3_per_atom": 17.21, "magnetic_order": "antiferromagnetic", "kind_of_order_is_decided_in_this_method": true, "net_moment_μB_per_formula_unit": 0.0, "formation_energy_with_spin_orbit_eV_per_atom": -0.482, "band_gap_with_spin_orbit_eV": 0.0, "states_at_fermi_level_with_spin_orbit_per_eV_per_atom": 0.75, "dimensions_of_bonding": 3, "is_polar": false, "nearest_neighbours_Å": {"Ga–Ga": 2.51, "Ti–Ga": 2.63, "Hf–Ga": 2.88}, "neighbours": {"Hf": "4 Ga at 2.88 Å, 8 Ti at 3.13 Å and 2 Hf at 3.28 Å", "Ti": "6 Ga (2 at 2.63 and 4 at 2.75 Å), 4 Hf at 3.13 Å and 2 Ti at 3.28 Å", "Ga": "1 Ga at 2.51 Å, 6 Ti (2 at 2.63 and 4 at 2.75 Å) and 2 Hf at 2.88 Å"}, "lowest_mixture_of_other_formulas": [{"formula": "Hf2Ti3Ga4", "space_group": "P2_1/c", "share_of_atoms": 0.36, "formation_energy_eV_per_atom": -0.561, "structure_is_from": "Alexandria"}, {"formula": "Ti5Ga3", "space_group": "I4/mcm", "share_of_atoms": 0.32, "formation_energy_eV_per_atom": -0.507, "structure_is_from": "the Materials Project"}, {"formula": "Hf3Ti2Ga3", "space_group": "P6_3/mcm", "share_of_atoms": 0.32, "formation_energy_eV_per_atom": -0.56, "structure_is_from": "the Materials Project"}], "energy_above_that_mixture_meV_per_atom": 63}, "structure": {"cell": {"a": 7.247, "c": 3.278}, "sites": [["Hf", "2a", 0, 0, 0], ["Ti", "4h", 0.1767, 0.6767, 0.5], ["Ga", "4g", 0.3775, 0.8775, 0]], "relaxed_in": "r²SCAN", "before_relaxation": {"source": "a calculated one from the Alexandria database", "space_group": "P4/mbm", "cell": {"a": 7.293, "c": 3.257}, "sites": [["Hf", "2a", 0, 0, 0], ["Ti", "4h", 0.1767, 0.6767, 0.5], ["Ga", "4g", 0.3769, 0.8769, 0]]}}, "run_times": {"relaxation_and_ground_state": ["The learned potential PET-MAD, first guess at the structure, which DFT may not use (10 atoms): 12 s on 4 vCPUs (AMD EPYC).", "r²SCAN single point, 7 runs (10 atoms): from 11 s (256 k-points, light settings) to 25 s (252 k-points, spin-polarised, light settings) on 4 vCPUs (AMD EPYC), summing to 2.3 min.", "r²SCAN single point, 6 runs (spin-polarised): from 14 s (10 atoms, 252 k-points, light settings) to 37 s (20 atoms, 250 k-points) on 16 vCPUs (AMD EPYC), summing to 2.2 min.", "r²SCAN relaxation (10 atoms, 216 k-points, 5 steps): 30 s on 4 vCPUs (AMD EPYC).", "r²SCAN relaxation, 3 runs: from 9 s (10 atoms, 275 k-points, 5 steps) to 35 s (20 atoms, 108 k-points, spin-polarised, 5 steps) on 16 vCPUs (AMD EPYC), summing to 55 s.", "r²SCAN single point with band energies (20 atoms, 250 k-points, bands at 88 k-points, spin-polarised): 58 s on 16 vCPUs (AMD EPYC).", "r²SCAN single point with density of states (20 atoms, 54 k-points, 432-point k-mesh for the density of states, spin-polarised): 35 s on 16 vCPUs (AMD EPYC).", "r²SCAN+SOC single point with density of states (20 atoms, 54 k-points, 432-point k-mesh for the density of states): 89 s on 16 vCPUs (AMD EPYC).", "Together these used 1.8 vCPU-hours."]}}